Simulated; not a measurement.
{"formula": "Ag2GeTe3", "space_group": "Cc", "property": "dielectric response", "method": {"name": "r²SCAN perturbation theory for the field, and r²SCAN+rVV10 finite displacements for the vibrations, at 0 K", "program": "dft", "known_error": "In our tests against measurements, in r²SCAN, electronic permittivities were typically 5% off (81 crystals)."}, "notes": ["Those differ slightly, which adds to the error of any difference between the runs, and can by itself fail a check.", "The remaining notes are on the crystal's structure and ground state.", "r²SCAN+rVV10 puts Cu's and Ag's filled d levels too high, so such a compound's gap is typically 0.6 to 1.1 eV too narrow, and can close.", "With spin–orbit coupling a gap in r²SCAN+rVV10 is usually too narrow, so it needn't be nearer the real one than the gap without."], "caution": "Some of these results are doubtful; see the notes after them.", "structure": {"cell": {"a": 7.511, "b": 13.495, "c": 7.538, "beta": 106.66}, "sites": [["Ag", "4a", 0, 0.0948, 0], ["Ag", "4a", 0.048, 0.2653, 0.5526], ["Ge", "4a", 0.0453, 0.4183, 0.0455], ["Te", "4a", 0.4252, 0.2384, 0.6688], ["Te", "4a", 0.4015, 0.4154, 0.1215], ["Te", "4a", 0.3971, 0.073, 0.175]], "relaxed_in": "r²SCAN+rVV10", "starting_structure": "a calculated one from the Open Quantum Materials Database"}, "values": {"static_permittivity": null, "electronic_permittivity": null, "ionic_permittivity": null, "refractive_index": null, "principal_refractive_indices": null, "birefringence": null, "reflectance_below_the_gap": null, "electronic_polarisability_Å3_per_formula_unit": null, "static_permittivity_tensor": null, "electronic_permittivity_tensor": null, "born_charges_e": null, "infrared_active_frequencies_cm-1": null, "permittivity_that_each_adds": null, "other_optical_frequencies_cm-1": null, "highest_polar_longitudinal_frequency_cm-1": null}, "ground_state": {"method": "r²SCAN+rVV10", "program": "dft", "energy_above_hull_meV_per_atom": 13, "magnetic_order": "none"}, "notes_on_the_results": {"notes": ["The numbers that follow are only as calculated, and are too unsure to count as results. In r²SCAN+rVV10 the least direct gap is only 0.23 eV, under our limit of 0.3 eV, below which the response to a field may not be converged.", "Electronic permittivity ε∞, with the ions held: 16.81 along b, and from 14.85 to 18.76 in the plane of a and c, with a mean of 16.81. Well below the gap and above the vibrations, the mean gives a refractive index of 4.100, and the birefringence is 0.477. The least direct gap is only 0.23 eV in r²SCAN+rVV10, whose gaps are usually too narrow, so the electronic permittivity and the figures that grow with it may be too large. In our tests r²SCAN's ε∞ was 7% above measurement in GaAs, but 29% in Cu₂O, whose band edge has d states.", "Born charges in e, as means over directions: Ag1 +1.10, Ag2 +1.14 (principal values +0.89, +1.22 and +1.33), Ge +2.57 (principal values +2.01, +2.69 and +3.01), Te1 −1.42 (principal values −1.78, −1.45 and −1.04), Te2 −1.59 (principal values −2.06, −1.42 and −1.29), Te3 −1.81 (principal values −3.26, −1.29 and −0.87).", "Static permittivity, with the ions free and the cell held: 18.9 along b, and from 17.3 to 21.7 in the plane of a and c, with a mean of 19.3. Of the 2.48 that the ions add to the mean permittivity, 0.51 comes from the vibration at 174 cm⁻¹ (kinetic energy 64% Ge and 36% Te), 0.27 from that at 49 cm⁻¹ (48% Ag, 41% Te and 11% Ge) and 0.25 from that at 206 cm⁻¹ (69% Ge and 31% Te). The lowest vibration that adds 0.1 or more is at 19 cm⁻¹ (60% Ag and 39% Te), and adds 0.17. The polar vibrations' mean frequency, weighted by what each adds and taken over inverse squares, is 53 cm⁻¹.", "Optical vibrations at Γ, without the longitudinal shift, run from 19 to 233 cm⁻¹, and number 33. The lowest optical vibration's kinetic energy is 60% Ag and 39% Te, and the highest one's 73% Ge and 27% Te. With the field that a long polar wave brings, the highest frequency in any direction is 238 cm⁻¹.", "The lowest frequency is too near zero to tell whether the crystal would distort, since for such a vibration a real one under 20 cm⁻¹ can't be told from an imaginary one.", "Spin–orbit coupling closes the gap in r²SCAN+rVV10, so these values, which leave it out, may be far off.", "The remaining notes are on the crystal's structure and ground state.", "The crystal's relaxation moved far from the starting structure."]}, "run_times": {"this_property": ["r²SCAN+rVV10 finite-difference Γ-point phonons with their ground state (12 atoms, 5×5×5 k-mesh): 8.6 min on 16 vCPUs (AMD EPYC).", "r²SCAN DFPT permittivity and Born charges with their ground state (12 atoms, 5×5×5 k-mesh, 8×8×8 k-mesh for the field's response in a reduced basis): 22 min on 16 vCPUs (AMD EPYC).", "r²SCAN DFPT permittivity and Born charges with their ground state (12 atoms, 8×8×8 k-mesh, further k-points of its own for the field's response): 9.5 min on 16 vCPUs (AMD EPYC).", "Together these used 11 vCPU-hours."]}}